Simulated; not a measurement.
{"formula": "LaScMg2Ag4", "space_group": "R-3m", "property": "relaxed structure and formation energy", "method": {"name": "r²SCAN", "program": "dft", "known_error": "On alloys and other crystals with few anions or none in our tests, it missed measured formation enthalpies by 0.05 eV per atom and volumes by 1.5% on average. Its competing phases and elements may have used any of our builds. Put on one zero, their energies agreed within 0.13 meV per atom in nine of ten, but about one magnetic run in fifty ended in another state."}, "notes": ["A learned potential took the relaxation's first steps, and DFT finished it. No distortion of lower symmetry was looked for, except any that an order of spins or orbitals brings, so the crystal may be unstable against one.", "The hull is built from a list of measured and predicted phases of these elements, in the same method. Most of those were relaxed by a learned potential and then loosely by DFT, which in a few left the potential's cell as it was.", "In our tests the cohesive energies of 22 transition metals missed by 0.4 eV per atom on average, and a compound carries its elements' errors in proportion.", "The states at the Fermi level are averaged over about 0.1 eV.", "A label such as Ag1 counts that element's sites, in the structure's order.", "Our list of phases has no other structure of this formula, so none was compared."], "structure": {"cell": {"a": 4.8, "c": 25.872}, "sites": [["La", "3a", 0, 0, 0], ["Sc", "3b", 0, 0, 0.5], ["Mg", "6c", 0, 0, 0.2404], ["Ag", "6c", 0, 0, 0.1263], ["Ag", "6c", 0, 0, 0.3935]], "relaxed_in": "r²SCAN", "before_relaxation": {"source": "a calculated one from the Alexandria database", "space_group": "R-3m", "cell": {"a": 4.872, "c": 25.394}, "sites": [["La", "3a", 0, 0, 0], ["Sc", "3b", 0, 0, 0.5], ["Mg", "6c", 0, 0, 0.2433], ["Ag", "6c", 0, 0, 0.128], ["Ag", "6c", 0, 0, 0.3899]]}}, "values": {"formation_energy_eV_per_atom": -0.246, "energy_above_hull_meV_per_atom": 25, "cohesive_energy_eV_per_atom": 3.1, "band_gap_eV": 0.0, "states_at_fermi_level_per_eV_per_atom": 0.78, "unenhanced_sommerfeld_coefficient_mJ_per_K2_per_mol_of_atoms": 1.83, "density_g_per_cm3": 6.41, "volume_Å3_per_atom": 21.51, "magnetic_order": "none", "dimensions_of_bonding": 3, "is_polar": false, "nearest_neighbours_Å": {"Sc–Ag": 2.76, "Mg–Ag": 2.9, "La–Ag": 3.18}, "neighbours": {"La": "8 Ag (6 at 3.18 and 2 at 3.27 Å) and 6 Mg at 3.67 Å", "Sc": "8 Ag (2 at 2.76 and 6 at 2.96 Å) and 6 Mg at 3.36 Å", "Mg": "7 Ag (6 at 2.90 and 1 at 2.95 Å), 3 Sc at 3.36 Å and 3 La at 3.67 Å", "Ag1": "4 Mg (3 at 2.90 and 1 at 2.95 Å), 3 Sc at 2.96 Å, 3 Ag at 3.26 Å and 1 La at 3.27 Å", "Ag2": "1 Sc at 2.76 Å, 3 Mg at 2.90 Å, 3 La at 3.18 Å and 3 Ag at 3.26 Å"}, "lowest_mixture_of_other_formulas": [{"formula": "ScMgAg2", "space_group": "Fm-3m", "share_of_atoms": 0.5, "formation_energy_eV_per_atom": -0.263, "structure_is_from": "the Materials Project"}, {"formula": "La4Mg3Ag10", "space_group": "Cmce", "share_of_atoms": 0.236, "formation_energy_eV_per_atom": -0.288, "structure_is_from": "the Materials Project"}, {"formula": "LaMgAg", "space_group": "P-62m", "share_of_atoms": 0.167, "formation_energy_eV_per_atom": -0.268, "structure_is_from": "the Materials Project"}, {"formula": "LaMg2Ag4", "space_group": "I4/mmm", "share_of_atoms": 0.097, "formation_energy_eV_per_atom": -0.273, "structure_is_from": "OQMD"}], "energy_above_that_mixture_meV_per_atom": 25}, "notes_on_the_results": {"notes": ["The formation energy is relative to double hcp La, hcp Sc (ferromagnetic in r²SCAN, unlike the real metal; the moments lower that metal by about 40 meV per Sc atom), hcp Mg and fcc Ag.", "No lower state came from starting with parallel spins."]}, "run_times": {"relaxation_and_ground_state": ["The learned potential PET-MAD, first guess at the structure, which DFT may not use (8 atoms): 8 s on 4 vCPUs (AMD EPYC).", "r²SCAN single point, 5 runs (8 atoms): from 8 s (242 k-points, light settings) to 16 s (578 k-points) on 4 vCPUs (AMD EPYC), summing to 61 s.", "r²SCAN relaxation (8 atoms, 256 k-points, 5 steps): 10 s on 16 vCPUs (AMD EPYC).", "r²SCAN single point with band energies (8 atoms, 256 k-points, bands at 154 k-points): 8 s on 16 vCPUs (AMD EPYC).", "Together these used 9.4 vCPU-minutes."]}}